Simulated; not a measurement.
{"film": "densified amorphous SiO₂", "guest": "Mn", "method": "Plane-wave PAW DFT in our DFT code, at Γ, in fixed periodic cells with one added atom of the guest. Many starts were proposed by a learned potential, and r²SCAN found every structure here, with a cutoff of 330 eV, coarse grids and a held total spin. Energies are single points at those structures, with a free spin and the program's search for lower electronic states, in r²SCAN, r²SCAN+rVV10 and PBEsol at 570 eV, and in HSE06 and DD-PBE0 at 510 eV. (The cutoffs are smooth, and the program's warnings quote their upper ends, 10% higher.) Another method may prefer another site, spin or path than r²SCAN's. DD-PBE0 is PBE0 with 1/ε∞ of exact exchange, here 0.43. A full shell with a wide gap was tested for a magnetic state only in r²SCAN. There is no spin–orbit coupling, and no thermal or zero-point term. A cell's highest filled and lowest empty Kohn–Sham levels are given where they lie at the guest, shifted for its images, which can put them outside the gap.", "cells": "The film is modelled by 5 periodic cells, with no surface, which were chosen from 12 for a low energy and a wide gap. Each was built from chosen groups, with no dangling bond, by Wooten, Winer and Weaire's bond switching on our own rough springs, at a chosen 2.7 g/cm³, so its chemistry is assumed, and a deposited film has more defects. The learned potential PET-MAD-S 1.6 then relaxed each, with or without a brief anneal, and kept whichever of 40 or more local disturbances lowered it, and r²SCAN+rVV10 relaxed it to zero stress. This record uses 2 of them.", "check_against_measurements": "We found no measured energy of solution or charge level to check these against. Ten ions' bonds in silica, two silicate glasses and As₂Se₃ were a mean of 3.7% from those in X-ray absorption, and mostly too long, which missed our mark of 3%. The measured ions have compensating charges nearby, which these lack, and six are in a glass of another composition.", "known_errors": "Cells scatter by a median 0.14 eV, and in 10 trials another seed's first search moved the stablest energy by a mean of 0.15 eV (each about 6% of a typical one), and at worst by 0.65 eV. In cells four times as large, 9 energies at charge +1 moved by a mean of 0.02 eV (about 1%), 16 at +2 by 0.10 eV (2%), and 10 at higher charges by 0.25 eV (5%), and at worst by 0.53 eV. About a tenth of charged sites have a potential that is centred away from the guest, and can be further off. VASP's r²SCAN, at the same structures, differed from 21 energies of solution by a mean of 0.04 eV (1.5%). A search twice as hard found a site over 0.1 eV lower for 16 of 81 charges, and ended that much higher for 3. Real films have rarer and deeper sites, and other defects, than a few small cells do, and their density may differ.", "film_alone": {"atoms_in_a_cell": {"Si": 40, "O": 80}, "density_g_per_cm3": 2.57, "r²SCAN_permittivity_at_Γ_as_a_median_of_three_cells": {"static": 4.32, "optical": 2.33}, "gap_at_Γ_eV": {"r²SCAN": 6.37, "r²SCAN+rVV10": 6.26, "PBEsol": 5.62, "HSE06": 7.54, "DD-PBE0": 10.23}}, "definitions": "An energy of solution is that of moving one atom from its own crystal (Mn started in its antiferromagnetic tetragonal (γ) form, which in r²SCAN and r²SCAN+rVV10 slides to bcc, relaxed in each semilocal method on a dense mesh), or from the vacuum, to the lowest site found in a cell. Any electrons go to or from the middle of that method's gap. A real contact sets another Fermi level, and each eV higher adds the charge × 1 eV, so a negative energy needn't mean that the metal dissolves. A charge is the whole cell's, and needn't be the guest's oxidation state. Its images are corrected by Kumagai and Oba's scheme. Charges from 0 to +3 were tried. A learned potential relaxed over 100 starts in a cell, in its voids and its bonds, and at each charge r²SCAN relaxed the lowest few and some others. The guest replaces no atom, so a slow reaction with the film could end lower. A charge has values only if r²SCAN leaves no loose electron, hole or spin in the film in at least half of the cells, though the film's own bonds may take up or give a pair of electrons. A level under 0 or over the gap lies in a band. Two of the film's atoms count as bonded up to 0.33 Å over their covalent radii's sum, unless both are Si, Ge, B or P and they share two or more N, O or C neighbours. A bond is listed as broken or made only if their distance also changes by over 0.5 Å, and a metal's contacts with metals, Si or Ge aren't listed.", "stablest_charge_at_mid-gap": {"r²SCAN": "+2", "r²SCAN+rVV10": "+2", "PBEsol": "+2", "HSE06": "+2", "DD-PBE0": "+2"}, "its_mean_energy_of_solution_eV": {"from_its_crystal": {"r²SCAN": 1.45, "r²SCAN+rVV10": 1.26, "PBEsol": 2.59}, "from_the_free_atom": {"r²SCAN": -1.78, "r²SCAN+rVV10": -2.2, "PBEsol": -1.96, "HSE06": -1.86, "DD-PBE0": -2.48}}, "references'_moments_μB": {"the_free_atom": 5.0, "an_atom_of_its_crystal": {"r²SCAN": 3.7, "r²SCAN+rVV10": 3.7, "PBEsol": 0.9}}, "mean_charge_levels_over_the_valence_edge_eV": {"r²SCAN": {"+3/+2": -0.85, "+2/0": 3.36}, "r²SCAN+rVV10": {"+3/+2": -0.85, "+2/0": 3.35}, "PBEsol": {"+3/+2": -0.69, "+2/0": 2.92}, "HSE06": {"+3/+2": -0.77, "+2/0": 4.22}, "DD-PBE0": {"+3/+2": -0.17, "+2/0": 5.89}}, "methods_agree_on": {"the_stablest_charge": true, "the_sign_from_its_crystal": true, "the_sign_from_the_free_atom": true}, "by_charge": {"0": {"mean_from_its_crystal_eV": {"r²SCAN": 1.78, "r²SCAN+rVV10": 1.7, "PBEsol": 2.81}, "mean_from_the_free_atom_eV": {"r²SCAN": -1.44, "r²SCAN+rVV10": -1.76, "PBEsol": -1.74, "HSE06": -0.96, "DD-PBE0": -0.92}, "r²SCAN_lowest_sites": {"cell 1": {"from_its_crystal_eV": 1.75, "film's_bonds_changed": {"broken": {"Si–O": 1}}, "neighbours_Å": "O 1.91, O 2.17, Si 2.45, O 2.46", "guest's_Bader_charge_e": 1.21, "cell's_moment_μB": 5.0, "guest's_Hirshfeld_moment_μB": 4.57, "highest_filled_level": {"over_the_film's_valence_edge_eV": 3.04, "share_on_the_guest": 0.46}, "lowest_empty_level": {"over_the_film's_valence_edge_eV": 5.69, "share_on_the_guest": 0.81}, "atoms_within_3.6_Å_of_the_guest_xyz": "O -0.31 0.59 -1.79; O -2.00 0.64 0.55; Si 2.25 -0.86 0.41; O 1.11 1.95 1.01; O -1.11 -0.44 2.64; Si 0.86 0.20 -2.78; O -0.92 2.97 -0.20; Si -2.51 -0.18 1.89; Si -2.30 2.22 0.11; O 1.36 -1.35 -2.59; O 2.83 0.06 1.70; Si 0.61 3.27 0.17; O -1.14 -3.17 0.56; O 2.34 -2.43 0.87; Si 2.48 1.62 1.89; O 2.11 1.23 -2.63"}, "cell 2": {"from_its_crystal_eV": 1.82, "film's_bonds_changed": {"broken": {"Si–O": 3}, "made": {"Si–O": 3}}, "neighbours_Å": "O 1.88, O 2.08, O 2.23, O 2.24", "guest's_Bader_charge_e": 1.52, "cell's_moment_μB": 5.0, "guest's_Hirshfeld_moment_μB": 4.61, "highest_filled_level": {"over_the_film's_valence_edge_eV": 2.18, "share_on_the_guest": 0.01}, "lowest_empty_level": {"over_the_film's_valence_edge_eV": 5.62, "share_on_the_guest": 0.81}, "atoms_within_3.6_Å_of_the_guest_xyz": "O -0.05 1.74 0.70; O 0.27 -1.98 -0.56; O 0.05 -1.35 1.77; O -1.80 -0.83 -1.03; Si 0.57 -2.81 0.90; Si -1.37 -2.47 -1.07; O 1.66 1.02 -2.39; O 0.66 -1.21 -3.01; Si -0.56 3.23 0.54; O -1.77 1.28 -2.56; Si -2.71 0.04 -2.08; Si -0.85 -1.20 3.10; O -1.25 -3.34 0.47"}}}, "+1": {"mean_from_its_crystal_eV": {"r²SCAN": 1.93, "r²SCAN+rVV10": 1.8, "PBEsol": 3.05}, "mean_from_the_free_atom_eV": {"r²SCAN": -1.29, "r²SCAN+rVV10": -1.66, "PBEsol": -1.5, "HSE06": -0.93, "DD-PBE0": -1.09}, "r²SCAN_lowest_sites": {"cell 1": {"from_its_crystal_eV": 1.95, "charge_correction_in_that_eV": 0.4, "film's_bonds_changed": {"broken": {"Si–O": 1}}, "neighbours_Å": "O 1.81, O 2.18, O 2.28, O 2.31, Si 2.48", "guest's_Bader_charge_e": 1.38, "cell's_moment_μB": 4.0, "guest's_Hirshfeld_moment_μB": 4.02, "highest_filled_level": {"over_the_film's_valence_edge_eV": 0.44, "share_on_the_guest": 0.27}, "lowest_empty_level": {"over_the_film's_valence_edge_eV": 3.0, "share_on_the_guest": 0.38}, "atoms_within_3.6_Å_of_the_guest_xyz": "O -0.04 0.25 -1.79; O -2.08 0.62 0.16; O 1.05 1.90 0.68; O -0.96 -0.48 2.05; Si 2.33 -0.85 0.11; Si -2.51 -0.19 1.53; O -0.96 2.88 -0.62; O 2.77 0.09 1.40; Si 0.98 0.08 -3.03; Si -2.37 2.21 -0.25; Si 0.55 3.23 -0.20; O -1.13 -3.10 0.20; O 2.23 -2.41 0.48; Si 2.44 1.66 1.58; O 1.19 -1.40 2.91; Si -0.38 -1.51 3.22"}, "cell 2": {"from_its_crystal_eV": 1.92, "charge_correction_in_that_eV": 0.43, "film's_bonds_changed": "none", "neighbours_Å": "O 2.30, O 2.38", "guest's_Bader_charge_e": 0.96, "cell's_moment_μB": 6.0, "guest's_Hirshfeld_moment_μB": 5.56, "highest_filled_level": {"over_the_film's_valence_edge_eV": 2.1, "share_on_the_guest": 0.66}, "lowest_empty_level": {"over_the_film's_valence_edge_eV": 3.88, "share_on_the_guest": 0.92}, "atoms_within_3.6_Å_of_the_guest_xyz": "O -0.94 1.97 0.73; O 0.93 -0.95 1.98; O -2.74 -0.47 -1.00; O 1.02 2.85 -0.81; O 2.96 0.46 0.94; Si 2.61 -0.83 1.85; Si -0.15 3.37 0.19; Si -2.14 1.83 1.88; O -1.61 0.81 3.04"}}}, "+2": {"mean_from_its_crystal_eV": {"r²SCAN": 1.45, "r²SCAN+rVV10": 1.26, "PBEsol": 2.59}, "mean_from_the_free_atom_eV": {"r²SCAN": -1.78, "r²SCAN+rVV10": -2.2, "PBEsol": -1.96, "HSE06": -1.86, "DD-PBE0": -2.48}, "r²SCAN_lowest_sites": {"cell 1": {"from_its_crystal_eV": 1.41, "charge_correction_in_that_eV": 1.54, "film's_bonds_changed": "none", "neighbours_Å": "O 2.08, O 2.20, O 2.35, O 2.38, O 2.46, O 2.49, O 2.55", "guest's_Bader_charge_e": 1.59, "cell's_moment_μB": 5.0, "guest's_Hirshfeld_moment_μB": 4.64, "highest_filled_level": {"over_the_film's_valence_edge_eV": -1.16, "share_on_the_guest": 0.59}, "lowest_empty_level": {"over_the_film's_valence_edge_eV": 3.07, "share_on_the_guest": 0.88}, "atoms_within_3.6_Å_of_the_guest_xyz": "O -1.05 -0.35 -1.77; O 1.49 0.93 1.33; O -0.45 -2.31 0.15; O -2.03 0.37 1.19; O 2.34 -0.65 -0.37; O -0.94 2.30 0.09; O 0.91 1.23 -2.04; Si 2.70 -0.22 1.18; Si -0.15 0.42 -2.97; Si -1.73 1.97 1.49; O -0.58 1.92 2.64; O 1.28 -2.51 -1.81; Si -2.70 -0.77 -1.90; Si 1.04 2.03 2.56; Si -0.04 -3.22 -1.23; Si -1.17 -2.91 1.55; O 2.41 -1.47 2.14"}, "cell 2": {"from_its_crystal_eV": 1.49, "charge_correction_in_that_eV": 1.53, "film's_bonds_changed": "none", "neighbours_Å": "O 2.19, O 2.24, O 2.24, O 2.33, O 2.40, O 2.45", "guest's_Bader_charge_e": 1.6, "cell's_moment_μB": 5.0, "guest's_Hirshfeld_moment_μB": 4.68, "lowest_empty_level": {"over_the_film's_valence_edge_eV": 2.82, "share_on_the_guest": 0.9}, "atoms_within_3.6_Å_of_the_guest_xyz": "O -2.03 0.22 -0.79; O -0.15 0.28 2.21; O -1.40 -1.64 0.62; O 0.65 0.19 -2.23; O 2.07 -0.27 1.19; O 0.52 2.26 -0.78; Si 1.45 0.40 2.56; Si -2.77 -1.16 -0.19; Si 1.19 1.78 -2.23; Si 0.29 -1.16 -3.19; O 3.26 -0.55 -1.03; O -2.41 1.49 2.05; O 0.71 -2.48 -2.35; Si -2.79 1.50 -1.54; Si -1.40 0.86 3.16"}}}, "+3": {"mean_from_its_crystal_eV": {"r²SCAN": 5.49, "r²SCAN+rVV10": 5.24, "PBEsol": 6.09}, "mean_from_the_free_atom_eV": {"r²SCAN": 2.26, "r²SCAN+rVV10": 1.78, "PBEsol": 1.54, "HSE06": 2.68, "DD-PBE0": 2.81}, "r²SCAN_lowest_sites": {"cell 1": {"from_its_crystal_eV": 5.77, "charge_correction_in_that_eV": 3.01, "film's_bonds_changed": "none", "neighbours_Å": "O 2.00, O 2.09, O 2.29, O 2.33, O 2.36, O 2.42, O 2.57", "guest's_Bader_charge_e": 1.75, "cell's_moment_μB": 4.0, "guest's_Hirshfeld_moment_μB": 4.28, "lowest_empty_level": {"over_the_film's_valence_edge_eV": -1.96, "share_on_the_guest": 0.34}, "atoms_within_3.6_Å_of_the_guest_xyz": "O -1.08 -0.51 -1.61; O 1.37 0.71 1.41; O -0.93 2.08 0.21; O 0.84 1.04 -1.90; O 2.18 -0.85 -0.29; O -2.06 0.17 1.25; O -0.50 -2.51 0.24; Si -0.21 0.24 -2.87; Si 2.61 -0.45 1.26; Si -1.78 1.77 1.60; O -0.65 1.73 2.77; Si 0.97 1.83 2.67; Si -2.75 -0.94 -1.76; O 1.21 -2.76 -1.74; Si 1.94 2.32 -1.75; Si -0.37 3.47 -0.51; O 1.23 3.26 -0.62"}, "cell 2": {"from_its_crystal_eV": 5.2, "charge_correction_in_that_eV": 3.24, "film's_bonds_changed": {"broken": {"Si–O": 2}, "made": {"Si–O": 2}}, "neighbours_Å": "O 1.80, O 2.06, O 2.11, O 2.29, O 2.44, O 2.49", "guest's_Bader_charge_e": 1.85, "cell's_moment_μB": 4.0, "guest's_Hirshfeld_moment_μB": 3.83, "lowest_empty_level": {"over_the_film's_valence_edge_eV": -1.13, "share_on_the_guest": 0.55}, "atoms_within_3.6_Å_of_the_guest_xyz": "O 1.36 -0.67 -0.96; O 0.49 -1.49 1.34; O -0.63 1.24 -1.58; O -1.77 0.64 1.30; O 1.53 0.68 1.78; O -1.74 -0.99 -1.48; O 1.86 1.74 -1.29; Si 1.69 -0.86 2.33; Si 2.57 0.28 -1.55; Si -1.85 0.38 -2.39; O -0.30 -2.97 -0.67; Si 0.62 2.21 -2.21; Si 0.20 -3.09 0.86; Si -1.25 -2.54 -1.91; Si -1.88 2.27 1.87; Si -2.88 -0.52 1.95; O -1.35 3.20 0.68"}}}}, "doubts": ["Some of these results are doubtful; see the notes after them."], "notes_on_the_results": {"doubts": ["At charge +1, the cells' sites rank quite differently in PBEsol and DD-PBE0 than in r²SCAN, so the mean there is probably too high, and its levels unsure.", "At charge +3 in cell 1, the program questions the state or energy in HSE06 (gap_may_close).", "At charge +3 in cell 1, the charge may only just stay at the guest, as it didn't in the search's first look, which can have been at another site.", "At charge +3, the cells' sites rank quite differently in HSE06 and DD-PBE0 than in r²SCAN, so the mean there is probably too high, and its levels unsure."]}, "run_times": ["the guest's starting places, by geometry alone, 2 runs: 8 to 10 s each on 4 vCPUs (AMD EPYC 9755).", "relaxations with a learned potential, and not DFT, 16 runs (121 atoms): 4 to 28 s each on one shared H100.", "relaxations at each charge, in r²SCAN at the searches' cutoff, in our DFT code, 2 runs (121 atoms): 196 to 240 s each on one H100.", "single points in r²SCAN, then r²SCAN+rVV10, then PBEsol, with the search for lower states, in our DFT code, 10 runs (120 to 121 atoms): 51 to 398 s each on 8 vCPUs (AMD EPYC, AMD EPYC 9755).", "single points in HSE06, then DD-PBE0, with the search for lower states, in our DFT code, 2 runs (120 atoms): 13 to 21 s each on one H200.", "single points in HSE06, then DD-PBE0, with the search for lower states, in our DFT code, 8 runs (121 atoms): 26 to 66 s each on one H100.", "relaxations of the film with the guest taken out, in r²SCAN at the searches' cutoff, in our DFT code, 2 runs (120 atoms): 277 to 319 s each on 4 vCPUs (AMD EPYC 9755).", "relaxations at each charge, in r²SCAN at the searches' cutoff, in our DFT code (121 atoms): 1,874 s on 4 vCPUs (AMD EPYC 9755).", "single points in r²SCAN, with the search for lower states, in our DFT code (120 atoms): 123 s on 8 vCPUs (AMD EPYC 9755).", "the free atom in r²SCAN, in our DFT code (1 atoms): 28 s on 8 vCPUs (AMD EPYC).", "the free atom in r²SCAN+rVV10, in our DFT code (1 atoms): 37 s on 8 vCPUs (AMD EPYC).", "the free atom in PBEsol, in our DFT code (1 atoms): 21 s on 8 vCPUs (AMD EPYC).", "the free atom in HSE06, in our DFT code (1 atoms): 31 s on 8 vCPUs (AMD EPYC).", "the free atom in DD-PBE0, in our DFT code (1 atoms): 70 s on 8 vCPUs (AMD EPYC 9755).", "the guest's own crystal, relaxed in r²SCAN, in our DFT code (2 atoms): 22 s on 8 vCPUs (AMD EPYC).", "the guest's own crystal, relaxed in r²SCAN+rVV10, in our DFT code (2 atoms): 30 s on 8 vCPUs (AMD EPYC).", "the guest's own crystal, relaxed in PBEsol, in our DFT code (2 atoms): 14 s on 8 vCPUs (AMD EPYC)."]}